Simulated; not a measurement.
{"formula": "DyNi4Cd", "space_group": "F-43m", "property": "Raman spectrum", "method": {"name": "harmonic modes at Γ, from force constants by displacements in r²SCAN", "program": "Our DFT code, with our own scripts for the modes and their symmetries", "known_error": "In our tests on 8 metals, half of 23 measured Raman lines were met within 2.1%, but three were 13 to 15% off."}, "notes": ["The lines' areas aren't calculated.", "Scattering by magnons is left out.", "The k-points can move a metal's low modes far: in our tests a denser mesh raised one by half in one metal, and made a large imaginary one real in another.", "Our tests of these vibrations against measurement had no crystal with a partly filled 4f shell in the core.", "The remaining notes are on the crystal's structure and ground state.", "Dy is calculated as trivalent, with its 4f electrons held in the core, so their moment and levels are left out. Its PAW file is pslibrary's, regenerated with an added f projector that was set by agreement with VASP."], "caution": "Some of these results are doubtful; see the notes after them.", "values": {"lines_allowed_by_symmetry": 5, "strongest_line_cm-1": null, "strongest_line_percent_of_area": null, "strongest_line_efficiency_1e-9_per_cm_per_sr": null, "total_efficiency_1e-9_per_cm_per_sr": null, "lines": [{"frequency_cm-1": 125, "symmetry": "T2", "kinetic_energy_and_motion": "Ni 50%, Cd 42%"}, {"frequency_cm-1": 153, "symmetry": "T2", "kinetic_energy_and_motion": "Dy 58%, Cd 36%"}, {"frequency_cm-1": 199, "symmetry": "E", "kinetic_energy_and_motion": "Ni 100%"}, {"frequency_cm-1": 238, "symmetry": "T2", "kinetic_energy_and_motion": "Ni 98%"}, {"frequency_cm-1": 299, "symmetry": "A1", "kinetic_energy_and_motion": "Ni 100%"}], "optical_modes_by_where_symmetry_allows_them": {"Raman": "A1 + E", "Raman and infrared": "3T2", "neither Raman nor infrared": "T1"}}, "structure": {"cell": {"a": 6.953}, "sites": [["Dy", "4a", 0, 0, 0], ["Ni", "16e", 0.6239, 0.6239, 0.6239], ["Cd", "4c", 0.25, 0.25, 0.25]], "relaxed_in": "r²SCAN", "starting_structure": "a calculated one from the Materials Project"}, "ground_state": {"method": "r²SCAN", "program": "our DFT code", "energy_above_hull_meV_per_atom": 0, "magnetic_order_without_4f_moments": "ferromagnetic", "kind_of_order_is_decided_in_this_method": false}, "notes_on_the_results": {"notes": ["In r²SCAN the crystal has no gap, so any laser would be in resonance.", "A separate calculation of its harmonic spectrum, by frozen waves, found no imaginary mode at its own wavevectors.", "The remaining notes are on the crystal's structure and ground state.", "The magnetic order is undecided, since the lowest states are too close to rank with confidence. DFT often gives a metal weak moments, outside its 4f shells, that the real one lacks, so this one's may not be real. In the real crystal, ordered 4f spins can induce such weak moments, and set their order."]}, "run_times": {"this_property": ["Our DFT code, r²SCAN finite-difference Γ-point phonons with their ground state (6 atoms, 1,024 k-points, spin-polarised): 3.4 min on 16 vCPUs (Intel Xeon)."]}}